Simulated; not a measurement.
{"formula": "FeTiO3", "space_group": "R-3", "property": "the elastic constants, and the bulk, shear and Young's moduli", "method": {"name": "small strains, starting from the crystal as relaxed in r²SCAN+D4", "program": "our DFT code", "run_in": "r²SCAN+D4", "as_run": ["Our DFT code strained the relaxed crystal, in r²SCAN+D4."], "in_general": "The cell is strained slightly along each independent direction, its atoms are relaxed, and the elastic constants are read from the stresses, in the ground state's own method and magnetic order. The moduli are Hill's means for a dense polycrystal at 0 K. They say how a perfect crystal gives at first, and nothing of when it yields or breaks. Our DFT code, VASP or ABINIT gives the forces and stresses, and our own scripts fit the constants to them. Outside our DFT code they also relax the atoms, and they correct VASP's stress for its cutoff.", "caveats": ["The ground state's runs didn't search the filling of the open d or f shell, so a state of lower energy, perhaps with a gap, may have been missed."]}, "notes": ["Our DFT code strained the relaxed crystal, in r²SCAN+D4."], "caution": "Some of these results are doubtful; see the notes after them.", "values": {"bulk_modulus_in_GPa": null, "shear_modulus_in_GPa": null, "Young's_modulus_in_GPa": null}, "structure": {"cell": {"a": 5.084, "c": 13.729}, "sites": [["Fe", "6c", 0, 0, 0.1479], ["Ti", "6c", 0, 0, 0.3502], ["O", "18f", 0.0134, 0.3633, 0.92]], "relaxed_in": "r²SCAN+D4", "starting_structure": "a measured one from the Crystallography Open Database"}, "notes_on_the_results": {"notes": ["Stiffness: no reliable result. By the program dftd4, D4's coefficients change steeply with the strain, as they do at a step in that term, so the stresses give no reliable elastic constants.", "A linear fit to the stresses all the same gives, in GPa, C₁₁ = 344, C₁₂ = 164, C₁₃ = 142, C₃₃ = 261, C₄₄ = 54.8, C₁₄ = 4.6, C₁₅ = 2.6 (atoms relaxed under strains of about 2%, x along a and y in the plane of a and b). Hill's mean of those gives a bulk modulus of 203 GPa and a shear modulus of 71.1 GPa. These numbers may be far off, and don't count as results."]}, "run_times": {"this_calculation": ["Our DFT code, r²SCAN+D4 relaxation in a fixed cell for the elastic constants, 5 runs (10 atoms, 13×13×13 k-mesh, spin-polarised): from 61 s (1 step) to 11 min (6 steps) on 16 vCPUs, summing to 37 min.", "dftd4, D4 dispersion coefficients under strain (10 atoms): 1 s on 4 vCPUs (AMD EPYC).", "Together these used 9.8 vCPU-hours."]}}